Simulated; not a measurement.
{"material": "Nb(110) on N-ended Ta₂N(0001) (ε-Fe₂N structure)", "family": "metal films on conducting carbides and nitrides", "design": {"metal": "Nb(110)", "substrate": "Ta2N(0001):N"}, "interface": "Nb(110) on N-ended Ta₂N(0001) (ε-Fe₂N structure)", "metal_structure": "bcc", "model": "A clean film on a clean face, at 0 K. It is strained to a common cell with at least six of its atoms to a layer, and never to a smaller one or a multiple of that, even where the two lattices match, so it usually meets the face at many different sites. The work of adhesion is the work to part them, or twice the metal's surface energy if that is less. The contact angle follows from it by the Young–Dupré equation.", "method": "r²SCAN+rVV10 with PAW at 450 eV, in the DFT code. The learned potential PET-MAD searched for the face's reconstruction and the film's placing, and DFT relaxed the lowest that it found, with the ceramic's lower half held and the film's outer layers rigid. There is no dipole correction. Each material's crystal and surface energy, and an insulator's band edges, were calculated once beforehand, and aren't among this design's timed runs.", "check_against_measurements": {"summary": "The work of adhesion was compared with published wetting, mostly read at second hand (Samsonov 1980, Xiao 1996, Nicholas 1998, Frage 2002, and others). Nearly all is of liquid drops, whose works were divided by 0.78, the median ratio of the liquids' measured tensions to the calculated surface energies. Only six pairs on these crystals were scored, too few for a verdict. Changes between Ag, Cu, Co and Ni on TiN were 0.89 J/m² off, against 1.68 for predicting none. The one change of substrate was 2.7 J/m² off, against a single doubtful angle for Co on ZrN, so the least change is supported only for a change of metal. On TiN and TiC, Ag, Cu, Co and Sn came out 0.5 to 1.2 J/m² too high. Pairs that reacted in the laboratory or were disputed were left out, though some are allowed here, such as Co on TiC. The angle was not scored, and the height is unchecked. Those six are all on the rock salt structure. Two that were found later, Cu on Mo₂C and Ag on Ti₂SnC, were missed by 0.1 and 0.2 J/m². The second was calculated to wet fully, so its value is just twice silver's surface energy. The other structures are unchecked, as are films of Sb, Bi and compounds.", "properties": {"work of adhesion": {"bar": "missed, with an error in a change of 1.30 J/m² where at most 0.45 was allowed, on 4 independent changes where 8 were needed", "least_change_taken_as_resolved": "1.5 J/m²"}}}, "warnings": ["This face's ending names its highest atoms, or an ionic crystal's highest cation, which needn't make up its whole outer plane."], "work_of_adhesion_J_per_m2": 4.92, "work_to_part_J_per_m2": 4.92, "work_to_part_before_sides_relax_J_per_m2": 6.46, "work_to_part_by_PET_MAD_J_per_m2": 4.52, "given_back_as_sides_relax_J_per_m2": {"film": 0.32, "ceramic": 1.23}, "contact_angle_degrees": 11, "metal_surface_energy_J_per_m2": 2.48, "ceramic_surface_energy_mean_of_both_faces_J_per_m2": 3.24, "first_layer_above_highest_ceramic_atom_angstrom": 1.34, "first_layer_to_nearest_ceramic_atom": {"Nb–Ta": {"least_angstrom": 2.92, "mean_angstrom": 3.01, "film_atoms": 13, "film_atoms_near_the_least": 13, "near_means_within_angstrom": 0.35}, "Nb–N": {"least_angstrom": 2.07, "mean_angstrom": 2.18, "film_atoms": 13, "film_atoms_near_the_least": 12, "near_means_within_angstrom": 0.35}}, "in_the_top_angstrom_of_a_cell_of_the_bare_face": "2 N and 3 Ta", "area_angstrom2": 96.5, "film_principal_strains": [0.0055, -0.0383], "angle_as_laid_between_film_shortest_in_plane_bond_and_face_shortest_repeat_degrees": 21.8, "k_mesh": [5, 2, 1], "crystals": ["Ta₂N is indexed in P-31m, with a = 5.279 Å, c = 4.921 Å, as DFT relaxed it. It started from the Materials Project's entry mp-1079438, which PET-MAD relaxed first."], "structure_relaxed_by_PET_MAD": {"cell_angstrom": [[5.279, 0.0, 0.0], [-0.0, 18.287, 0.0], [0.0, 0.0, 28.149]], "elements": ["Ta", "Ta", "Ta", "Ta", "Ta", "Ta", "Ta", "Ta", "Ta", "Ta", "Ta", "Ta", "N", "N", "N", "N", "Ta", "Ta", "Ta", "Ta", "Ta", "Ta", "Ta", "Ta", "Ta", "Ta", "Ta", "Ta", "N", "N", "N", "N", "N", "N", "N", "N", "Ta", "Ta", "Ta", "Ta", "Ta", "Ta", "Ta", "Ta", "Ta", "Ta", "Ta", "Ta", "N", "N", "N", "N", "Ta", "Ta", "Ta", "Ta", "Ta", "Ta", "Ta", "Ta", "Ta", "Ta", "Ta", "Ta", "N", "N", "N", "N", "N", "N", "N", "N", "Nb", "Nb", "Nb", "Nb", "Nb", "Nb", "Nb", "Nb", "Nb", "Nb", "Nb", "Nb", "Nb", "Nb", "Nb", "Nb", "Nb", "Nb", "Nb", "Nb", "Nb", "Nb", "Nb", "Nb", "Nb", "Nb", "Nb", "Nb", "Nb", "Nb", "Nb", "Nb", "Nb", "Nb", "Nb", "Nb", "Nb", "Nb", "Nb", "Nb", "Nb", "Nb", "Nb", "Nb", "Nb", "Nb", "Nb", "Nb", "Nb", "Nb", "Nb", "Nb"], "positions_angstrom": [[1.722, 2.978, 5.5], [4.362, 7.549, 5.5], [1.722, 12.121, 5.5], [4.362, 16.693, 5.5], [4.36, 1.595, 5.501], [1.721, 6.167, 5.501], [4.36, 10.738, 5.501], [1.721, 15.31, 5.501], [1.843, 18.286, 5.504], [4.483, 4.571, 5.504], [1.843, 9.143, 5.504], [4.482, 13.714, 5.504], [0.001, 0.0, 6.625], [2.64, 4.572, 6.625], [0.001, 9.144, 6.625], [2.64, 13.715, 6.625], [0.874, 1.514, 7.87], [3.513, 6.085, 7.87], [0.874, 10.657, 7.87], [3.513, 15.229, 7.87], [3.513, 3.058, 7.87], [0.874, 7.63, 7.87], [3.513, 12.202, 7.87], [0.874, 16.774, 7.87], [3.531, 0.0, 7.868], [0.892, 4.572, 7.868], [3.531, 9.143, 7.868], [0.892, 13.715, 7.868], [2.639, 1.524, 9.115], [5.279, 6.096, 9.115], [2.639, 10.667, 9.115], [5.279, 15.239, 9.115], [-0.0, 3.048, 9.115], [2.64, 7.62, 9.115], [-0.0, 12.191, 9.115], [2.639, 16.763, 9.115], [1.782, 3.037, 10.389], [4.41, 7.622, 10.343], [1.735, 12.181, 10.347], [4.369, 16.765, 10.395], [4.418, 1.506, 10.414], [1.791, 6.099, 10.354], [4.39, 10.677, 10.361], [1.723, 15.245, 10.373], [1.764, 0.002, 10.405], [4.443, 4.578, 10.348], [1.766, 9.145, 10.355], [4.363, 13.719, 10.377], [0.014, 0.011, 11.649], [2.722, 4.586, 11.563], [-0.006, 9.133, 11.549], [2.555, 13.687, 11.581], [1.051, 1.508, 12.892], [3.581, 6.106, 12.835], [0.824, 10.613, 12.83], [3.347, 15.175, 12.861], [3.725, 3.091, 12.768], [0.916, 7.629, 12.771], [3.421, 12.124, 12.774], [0.76, 16.676, 12.818], [3.584, -0.022, 12.977], [0.999, 4.642, 12.787], [3.503, 9.12, 12.764], [0.736, 13.637, 12.785], [2.936, 1.73, 14.054], [0.113, 6.171, 14.028], [2.599, 10.613, 14.015], [-0.228, 15.106, 14.044], [0.259, 3.204, 14.018], [2.685, 7.655, 14.022], [-0.113, 12.104, 14.005], [2.376, 16.729, 14.105], [7.408, 3.336, 15.341], [4.911, 1.888, 15.51], [7.943, 0.508, 15.718], [7.132, 6.204, 15.382], [4.635, 4.71, 15.388], [7.05, 9.101, 15.375], [4.474, 7.703, 15.344], [6.897, 12.06, 15.365], [9.579, 10.584, 15.369], [6.609, 14.905, 15.469], [9.444, 13.438, 15.396], [5.756, 17.612, 15.533], [8.983, 16.161, 15.588], [9.054, 2.762, 17.893], [6.656, 1.366, 17.95], [4.331, -0.096, 17.999], [8.699, 5.568, 17.859], [6.233, 4.164, 17.849], [8.409, 8.386, 17.839], [5.909, 6.976, 17.843], [8.124, 11.197, 17.853], [5.624, 9.786, 17.861], [7.785, 13.974, 17.908], [5.324, 12.594, 17.862], [7.269, 16.782, 17.997], [4.931, 15.364, 17.973], [7.816, 3.446, 20.319], [5.379, 2.039, 20.319], [8.222, 0.633, 20.319], [7.41, 6.26, 20.319], [4.973, 4.853, 20.319], [7.003, 9.073, 20.319], [4.567, 7.666, 20.319], [6.597, 11.886, 20.319], [9.44, 10.48, 20.319], [6.191, 14.7, 20.319], [9.034, 13.293, 20.319], [5.785, 17.513, 20.319], [8.628, 16.106, 20.319], [9.237, 2.743, 22.649], [6.8, 1.336, 22.649], [4.364, -0.07, 22.649], [8.831, 5.556, 22.649], [6.394, 4.15, 22.649], [8.425, 8.37, 22.649], [5.988, 6.963, 22.649], [8.019, 11.183, 22.649], [5.582, 9.776, 22.649], [7.612, 13.996, 22.649], [5.176, 12.59, 22.649], [7.206, 16.81, 22.649], [4.77, 15.403, 22.649]]}, "structure_relaxed_by_DFT": {"cell_angstrom": [[5.279, 0.0, 0.0], [-0.0, 18.287, 0.0], [0.0, 0.0, 28.149]], "elements": ["Ta", "Ta", "Ta", "Ta", "Ta", "Ta", "Ta", "Ta", "Ta", "Ta", "Ta", "Ta", "N", "N", "N", "N", "Ta", "Ta", "Ta", "Ta", "Ta", "Ta", "Ta", "Ta", "Ta", "Ta", "Ta", "Ta", "N", "N", "N", "N", "N", "N", "N", "N", "Ta", "Ta", "Ta", "Ta", "Ta", "Ta", "Ta", "Ta", "Ta", "Ta", "Ta", "Ta", "N", "N", "N", "N", "Ta", "Ta", "Ta", "Ta", "Ta", "Ta", "Ta", "Ta", "Ta", "Ta", "Ta", "Ta", "N", "N", "N", "N", "N", "N", "N", "N", "Nb", "Nb", "Nb", "Nb", "Nb", "Nb", "Nb", "Nb", "Nb", "Nb", "Nb", "Nb", "Nb", "Nb", "Nb", "Nb", "Nb", "Nb", "Nb", "Nb", "Nb", "Nb", "Nb", "Nb", "Nb", "Nb", "Nb", "Nb", "Nb", "Nb", "Nb", "Nb", "Nb", "Nb", "Nb", "Nb", "Nb", "Nb", "Nb", "Nb", "Nb", "Nb", "Nb", "Nb", "Nb", "Nb", "Nb", "Nb", "Nb", "Nb", "Nb", "Nb"], "positions_angstrom": [[1.722, 2.978, 5.5], [4.362, 7.549, 5.5], [1.722, 12.121, 5.5], [4.362, 16.693, 5.5], [4.36, 1.595, 5.501], [1.721, 6.167, 5.501], [4.36, 10.738, 5.501], [1.721, 15.31, 5.501], [1.843, 18.286, 5.504], [4.483, 4.571, 5.504], [1.843, 9.143, 5.504], [4.482, 13.714, 5.504], [0.001, 0.0, 6.625], [2.64, 4.572, 6.625], [0.001, 9.144, 6.625], [2.64, 13.715, 6.625], [0.874, 1.514, 7.87], [3.513, 6.085, 7.87], [0.874, 10.657, 7.87], [3.513, 15.229, 7.87], [3.513, 3.058, 7.87], [0.874, 7.63, 7.87], [3.513, 12.202, 7.87], [0.874, 16.774, 7.87], [3.531, 0.0, 7.868], [0.892, 4.572, 7.868], [3.531, 9.143, 7.868], [0.892, 13.715, 7.868], [2.639, 1.524, 9.115], [5.279, 6.096, 9.115], [2.639, 10.667, 9.115], [5.279, 15.239, 9.115], [0.0, 3.048, 9.115], [2.64, 7.62, 9.115], [0.0, 12.191, 9.115], [2.639, 16.763, 9.115], [1.777, 3.05, 10.374], [4.407, 7.623, 10.351], [1.736, 12.185, 10.357], [4.377, 16.752, 10.38], [4.414, 1.51, 10.394], [1.785, 6.106, 10.355], [4.394, 10.677, 10.358], [1.735, 15.23, 10.366], [1.77, -0.001, 10.382], [4.428, 4.581, 10.339], [1.761, 9.149, 10.353], [4.369, 13.72, 10.383], [0.032, 0.001, 11.608], [2.713, 4.586, 11.552], [-0.006, 9.132, 11.549], [2.565, 13.691, 11.585], [1.048, 1.533, 12.82], [3.586, 6.106, 12.789], [0.828, 10.627, 12.794], [3.374, 15.198, 12.836], [3.709, 3.08, 12.745], [0.918, 7.616, 12.759], [3.431, 12.12, 12.768], [0.808, 16.662, 12.755], [3.595, -0.007, 12.9], [0.982, 4.625, 12.77], [3.495, 9.114, 12.754], [0.745, 13.638, 12.786], [2.905, 1.699, 13.996], [0.099, 6.149, 13.994], [2.588, 10.604, 13.986], [-0.217, 15.166, 14.035], [0.236, 3.168, 13.985], [2.69, 7.632, 13.991], [-0.109, 12.09, 13.985], [2.394, 16.796, 14.065], [7.385, 3.296, 15.294], [4.886, 1.82, 15.452], [7.936, 0.446, 15.628], [7.133, 6.178, 15.325], [4.635, 4.677, 15.341], [7.04, 9.085, 15.319], [4.467, 7.672, 15.299], [6.888, 12.038, 15.324], [9.578, 10.569, 15.316], [6.609, 14.859, 15.455], [9.428, 13.45, 15.349], [5.744, 17.533, 15.522], [8.924, 16.126, 15.596], [9.059, 2.748, 17.82], [6.66, 1.345, 17.867], [4.315, -0.102, 17.924], [8.704, 5.563, 17.769], [6.24, 4.16, 17.794], [8.408, 8.38, 17.772], [5.916, 6.97, 17.778], [8.124, 11.169, 17.791], [5.623, 9.772, 17.784], [7.774, 13.942, 17.856], [5.308, 12.569, 17.8], [7.243, 16.759, 17.944], [4.91, 15.344, 17.926], [7.819, 3.435, 20.201], [5.382, 2.029, 20.201], [8.225, 0.622, 20.201], [7.413, 6.248, 20.201], [4.976, 4.842, 20.201], [7.007, 9.062, 20.201], [4.57, 7.655, 20.201], [6.601, 11.875, 20.201], [9.443, 10.468, 20.201], [6.194, 14.688, 20.201], [9.037, 13.282, 20.201], [5.788, 17.502, 20.201], [8.631, 16.095, 20.201], [9.24, 2.732, 22.531], [6.804, 1.325, 22.531], [4.367, -0.082, 22.531], [8.834, 5.545, 22.531], [6.398, 4.138, 22.531], [8.428, 8.358, 22.531], [5.992, 6.952, 22.531], [8.022, 11.172, 22.531], [5.586, 9.765, 22.531], [7.616, 13.985, 22.531], [5.179, 12.579, 22.531], [7.21, 16.799, 22.531], [4.773, 15.392, 22.531]]}, "notes_on_the_results": {"warnings": ["The ceramic's top, from which the height is taken, is at its highest N, and 0.34 Å above the bare face's. Of the atoms in its outer 1 Å, 8 of 8 N have risen by 0.26 to 0.34 Å. The rest have kept their heights within 0.1 Å."]}, "run_times": ["search of a film's placings with PET-MAD (124 atoms): 121 s on 16 vCPUs (AMD EPYC).", "r²SCAN+rVV10 relaxation of a slab, 5 runs (52 to 124 atoms): 98 to 2,632 s each on 16 vCPUs (AMD EPYC, Intel Xeon)."]}